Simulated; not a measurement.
{"series": "Ions by the loss of Cl from chloroethylenes, in the gas", "what_changes": "the number of chlorines", "about": "These values are gathered from the members' own records, and the series may have further members that aren't given here. A pair of members is compared in the methods that have both. The methods disagree on it if two put it in opposite orders, each by more than any stated margin, and it's otherwise too close to tell if one is within that margin. Signs are counted likewise. A percentage is null where the mean size is within the margin. Agreement between methods doesn't show that they're right.", "quantities": [{"quantity": "the threshold at 0 K of dissociative attachment, with the electron on what is lost, in eV"}, {"quantity": "the threshold at 0 K of dissociative ionisation, in eV", "methods_and_checks": ["A threshold is the least energy that an electron has to bring for the parts at rest, with no barrier or resonance calculated, and a negative one means that the step gives out energy. Single points in PySCF, in a triple-zeta basis with diffuse functions (quadruple zeta for CCSD(T)), on ωB97X-D3(BJ) structures, with a shared spin–orbit shift and, unless the value is vertical, zero-point energy. A member may never have been made. Each ion has the lowest form that any start reached. Other isomers weren't searched for, and may lie lower. The check that follows covers only the members that are marked as within it. On 16 measured thresholds of dissociative ionisation (of halomethanes, three hydrides and three carbonyls), ωB97M-V is off by a mean of 0.25 eV (2.1%), which passes the limit of 3% that was set beforehand, as do its trends."], "members": [{"member": "e⁻ + C2H3Cl → C2H3⁺ + Cl + 2 e⁻", "note": "It's within the check.", "ωB97M-V": 12.52, "PBE0-D3(BJ)": 12.73, "r²SCAN-D4": 12.67, "B2GP-PLYP-D3(BJ)": 12.54, "CCSD(T)": 12.61}, {"member": "e⁻ + CHCl=CHCl → CHClCH⁺ (rearranged) + Cl + 2 e⁻", "note": "CHClCH⁺ has 1 stretched or broken C–H bond (2.05 Å) and 1 new C–H contact at a bonding distance (1.09 Å). So this value isn't comparable with an intact ion's.", "ωB97M-V": 11.92, "PBE0-D3(BJ)": 12.03, "r²SCAN-D4": 11.92, "B2GP-PLYP-D3(BJ)": 11.9, "CCSD(T)": 12.01}, {"member": "e⁻ + C2HCl3 → CCl2CH⁺ (rearranged) + Cl + 2 e⁻", "note": "CCl2CH⁺ has 1 stretched or broken C–Cl bond (2.61 Å) and 1 new C–Cl contact at a bonding distance (1.69 Å). So this value isn't comparable with an intact ion's.", "ωB97M-V": 12.39, "PBE0-D3(BJ)": 12.48, "r²SCAN-D4": 12.4, "B2GP-PLYP-D3(BJ)": 12.38, "CCSD(T)": 12.49}, {"member": "e⁻ + C2HCl3 → CHClCCl⁺ + Cl + 2 e⁻", "note": "It's within the check.", "ωB97M-V": 12.39, "PBE0-D3(BJ)": 12.48, "r²SCAN-D4": 12.4, "B2GP-PLYP-D3(BJ)": 12.38, "CCSD(T)": 12.49}, {"member": "e⁻ + C2Cl4 → CCl2CCl⁺ + Cl + 2 e⁻", "note": "It's within the check.", "ωB97M-V": 12.53, "PBE0-D3(BJ)": 12.55, "r²SCAN-D4": 12.43, "B2GP-PLYP-D3(BJ)": 12.5, "CCSD(T)": 12.62}], "agreement": {"margin": 0.05, "all methods": {"on_each_member's_sign": {"agree": 5, "disagree": 0}, "on_each_pair's_order": {"agree": 6, "disagree": 0, "too_close_to_tell": 4}}, "PBE0-D3(BJ) against ωB97M-V": {"on_each_member's_sign": {"agree": 5, "disagree": 0}, "on_each_pair's_order": {"agree": 8, "disagree": 0, "too_close_to_tell": 2}, "mean_difference": 0.104, "mean_absolute_difference_as_percent_of_the_mean_size": 0.8, "mean_absolute_difference_in_changes_between_members_as_percent_of_their_mean_size": 29.6}, "r²SCAN-D4 against ωB97M-V": {"on_each_member's_sign": {"agree": 5, "disagree": 0}, "on_each_pair's_order": {"agree": 6, "disagree": 0, "too_close_to_tell": 4}, "mean_difference": 0.014, "mean_absolute_difference_as_percent_of_the_mean_size": 0.4, "mean_absolute_difference_in_changes_between_members_as_percent_of_their_mean_size": 37.8}, "B2GP-PLYP-D3(BJ) against ωB97M-V": {"on_each_member's_sign": {"agree": 5, "disagree": 0}, "on_each_pair's_order": {"agree": 8, "disagree": 0, "too_close_to_tell": 2}, "mean_difference": -0.01, "mean_absolute_difference_as_percent_of_the_mean_size": 0.1, "mean_absolute_difference_in_changes_between_members_as_percent_of_their_mean_size": 8.1}, "CCSD(T) against ωB97M-V": {"on_each_member's_sign": {"agree": 5, "disagree": 0}, "on_each_pair's_order": {"agree": 8, "disagree": 0, "too_close_to_tell": 2}, "mean_difference": 0.094, "mean_absolute_difference_as_percent_of_the_mean_size": 0.8, "mean_absolute_difference_in_changes_between_members_as_percent_of_their_mean_size": 2.2}}}, {"quantity": "the threshold at 0 K of dissociative attachment, with the electron on what remains, in eV"}]}